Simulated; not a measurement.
{"property": "core-level binding energies and their shifts (XPS)", "surface": "bare Si(100), with buckled dimers (p(2×2))", "species": "SiMe3F (fluorotrimethylsilane), adsorbed whole. Its F is bonded to 1 Si of the surface.", "structure_from": "r²SCAN+rVV10 in our DFT code relaxed it, after a search with a learned potential. It's the lowest structure found in which the adsorbate stays whole, but the search also met a lower product of a reaction. In that functional it lies at -0.66 eV from the clean slab and the free adsorbate.", "series": ["Core levels after adsorption of trimethylsilyl compounds, Me3SiX, on bare Si(100), with buckled dimers (p(2×2)), changing the group X", "Core levels after adsorption of SiMe3F on Si(100), changing how the surface is ended"], "slab": "The slab was cut from the bulk crystal, with 7 atomic layers and an H-capped back. The lowest 2 layers and their H are held. Here its cell has 57 Si, 25 H, 3 C and F in all, on 1.18 nm², which makes 0.85 of the added species per nm². The p(2×2) buckling stands in for the real face's closely related c(4×2).", "definition": "A binding energy is the energy that takes one electron out of that atom's core shell, with the other electrons relaxed and the nuclei held, as in the main line of an X-ray photoelectron spectrum (XPS). It counts from the clean face's vacuum level, with the substrate's own lines held where they are on the clean face, as spectra are aligned in practice. A measured spectrum counts from the sample's Fermi level, and so lies several eV lower, so it's the distances between the lines here, the substrate's included, that compare with one. A shift is this line less the other, so that a positive one is a higher binding energy. Its initial-state part is the change in the depth of the shell's Kohn–Sham level without a hole, and its final-state part is the rest, which is negative where the hole is better screened. Satellites, multiplets and vibrations are left out.", "method": "Plane-wave PAW DFT in VASP 6.6.1, in r²SCAN, HSE06 and PBEsol, all on that one structure, with a cutoff of 450 eV, real-space projectors, Gaussian smearing of 0.05 eV, a shifted 2×2 mesh, and the Coulomb kernel cut off across the vacuum. The PAW files are Si_GW, H, C and F. Each energy is the difference of two self-consistent total energies, with and without the hole (ΔSCF). The hole is spherical and has no spin, and the rest of the core is frozen. The runs have no spin. The electron leaves the slab. Our own classical correction turns the thin slab, with a hole in every cell, into a thick solid with one hole. It treats the hole as a charge in a layered dielectric (after Komsa and Pasquarello, Phys. Rev. Lett. 110, 095505, 2013), whose permittivity is the slab's own answer to a field in r²SCAN. With a hole the bands' fillings are held, with few or no empty bands, so VASP's warnings of too few bands and of their order are expected. The energy is minimised until a step gains under 3 meV, or for at most 16 steps (twice, if those still gain over 30), in PBEsol from the ground state's orbitals, and then in each other functional from the last one's. That aims at the state which grows out of the ground state, though where the hole pulls an empty level down, electrons can drift into it. HSE06 took one point of that mesh, plus r²SCAN's change from there to the whole mesh. Charges are Bader's, from critic2, and count the hole's own. They're only a rough guide to a shift, since a hole makes its atom's basin swell, and the border between two atoms of one element moves easily. So a species' gain of Bader electrons overstates what the hole draws from the slab, most of all where its atom is bonded to the surface. A bond here is a distance within about 0.4 Å of the sum of two covalent radii.", "scale": "The calculation gives only differences, so each functional is made to match one measured line of each element, which no shift depends on: Si 2p3/2 at 107.1 eV in SiH4 gas (our estimate from the 107.3 eV that Ozaki et al., 2016 give for Si 2p, which we take for the doublet's centre); F 1s at 694.31 eV in HF gas (as given by Beach, 1985); C 1s at 290.84 eV in CH4 gas (as given by Wang and Chong, 2025).", "known_errors": "Our lab check was on bare and ended faces of Si, Ge, diamond and SiC, small organic molecules on Si and Ge, and bare III–V faces. r²SCAN missed 31 measured shifts between two lines of one element in one sample by 0.12 eV on average, or 25% of their mean size (HSE06 by 0.12 eV and PBEsol by 0.14 eV), and by 0.6 at most, and had the right sign in 24 of the 25 of 0.2 eV or more. It missed 6 distances between lines of unlike elements by 0.17 eV on average, or 0.06% (HSE06 by 0.16 eV and PBEsol by 0.24 eV), and by 0.3 at most. In a change of those from one species or surface to another it missed by 0.23 eV, or 25% of the changes' mean size. That met our own marks. It had no case like this one, with such a species on this sort of substrate, so these values' errors may be larger. On the molecules by which we chose the PAW files, r²SCAN's shifts differed on average from those of all-electron PySCF, whose whole core relaxes, by 0.18 eV for Si (7%; 6 molecules; 0.11 eV in the final-state part alone), 0.03 eV for F (3%; 8 molecules; 0.01 eV in the final-state part alone) and 0.05 eV for C (1%; 10 molecules; 0.03 eV in the final-state part alone). In tests on a few insulators and semiconductors, a line moved by 0.03 eV on average and 0.16 at most with the holes twice as far apart, at the same coverage (21 holes, in PBEsol); by 0.03 eV on average and 0.10 at most with a thicker slab (9 holes, in PBEsol); by 0.01 eV on average and 0.08 at most with a finer k-mesh (15 holes, in PBEsol); by 0.03 eV on average and 0.13 at most with a cutoff of 600 eV and exact projectors (9 holes, in r²SCAN). No shift of a surface species from a free molecule was checked against measurements, and such a one also has the error of the face's vacuum level. The lines are for this coverage, and include the field of the species in the other cells. In three PBEsol tests outside metals, a quarter of the coverage moved a line by 0.14 to 0.37 eV, or 14 to 27% of the species' change to the vacuum level. A line also depends on its structure: bonds 0.02 Å shorter moved one molecule's Hf 4f by 0.22 eV.", "substrate": {"about": "Its own lines are of a hole on one atom near the clean slab's middle, which is only 4 Å under its outermost atoms, moved by their initial-state shifts to the mean of that element's atoms there.", "binding_energy_eV": {"Si 2p3/2": {"r²SCAN": 104.24, "HSE06": 104.29, "PBEsol": 104.34}}, "standard_deviation_of_those_atoms'_levels_in_r²SCAN_eV": {"Si": 0.17}, "electronic_permittivity_in_the_slab's_middle_in_r²SCAN": 12.8, "change_of_the_vacuum_level_from_the_clean_face's_in_r²SCAN_eV": -1.13}, "lines": [{"line": "Si 2p3/2", "atom": "Si1", "which_is": "Si in SiMe3F, bonded to F and 3 C", "atoms_like_it_with_itself": 1, "bond_lengths_ang": {"F": [1.7], "C": [1.84, 1.84, 1.85]}, "height_over_the_clean_face's_outermost_heavy_atom_ang": 2.7, "doubt": "Its energy was slow to settle, probably as electrons drifted into a level that the hole pulls down. So every functional's value may include some or all of that transfer, and a measured line may be split, or lie higher. ", "binding_energy_eV": {"r²SCAN": 107.33, "HSE06": 107.37, "PBEsol": 107.17}, "shifts": [{"from": "the substrate's own line", "eV": {"r²SCAN": 3.09, "HSE06": 3.08, "PBEsol": 2.83}, "initial-state_part_in_r²SCAN_eV": 1.18, "final-state_part_in_r²SCAN_eV": 1.91}, {"from": "free SiMe3F's Si bonded to F and 3 C", "eV": {"r²SCAN": 0.28, "HSE06": 0.28, "PBEsol": 0.15}, "initial-state_part_in_r²SCAN_eV": 1.82, "final-state_part_in_r²SCAN_eV": -1.54}], "in_r²SCAN": {"bader_charge_without_and_with_the_hole_e": [2.88, 2.08], "species'_gain_of_bader_electrons_with_the_hole": 0.16, "correction_for_the_hole's_images_already_included_eV": 3.05}}, {"line": "F 1s", "atom": "F2", "which_is": "F in SiMe3F, bonded to Si, and to Si of the surface", "atoms_like_it_with_itself": 1, "bond_lengths_ang": {"Si": [1.7], "surface Si": [1.96]}, "height_over_the_clean_face's_outermost_heavy_atom_ang": 1.2, "binding_energy_eV": {"r²SCAN": 692.51, "HSE06": 692.39, "PBEsol": 692.33}, "shifts": [{"from": "free SiMe3F's F bonded to Si", "eV": {"r²SCAN": 0.64, "HSE06": 0.61, "PBEsol": 0.49}, "initial-state_part_in_r²SCAN_eV": 3.13, "final-state_part_in_r²SCAN_eV": -2.49}], "in_r²SCAN": {"bader_charge_without_and_with_the_hole_e": [-0.92, -0.13], "species'_gain_of_bader_electrons_with_the_hole": 0.12, "correction_for_the_hole's_images_already_included_eV": 2.78}}, {"line": "C 1s", "atom": "C3", "which_is": "C in SiMe3F, bonded to 3 H and Si", "atoms_like_it_with_itself": 3, "bond_lengths_ang": {"H": [1.09, 1.09, 1.09], "Si": [1.84]}, "height_over_the_clean_face's_outermost_heavy_atom_ang": 3.3, "binding_energy_eV": {"r²SCAN": 289.92, "HSE06": 289.93, "PBEsol": 289.89}, "shifts": [{"from": "free SiMe3F's C bonded to 3 H and Si", "eV": {"r²SCAN": -0.21, "HSE06": -0.23, "PBEsol": -0.3}, "initial-state_part_in_r²SCAN_eV": 1.27, "final-state_part_in_r²SCAN_eV": -1.48}], "in_r²SCAN": {"bader_charge_without_and_with_the_hole_e": [-0.85, -1.45], "species'_gain_of_bader_electrons_with_the_hole": 0.12, "range_of_the_like_atoms'_initial-state_shifts_from_this_one_eV": [-0.1, 0.08], "correction_for_the_hole's_images_already_included_eV": 3.15}}, {"line": "Si 2p3/2", "atom": "Si4", "which_is": "surface Si bonded to 3 Si, and to F of the species", "atoms_like_it_with_itself": 1, "bond_lengths_ang": {"Si": [2.35, 2.35, 2.4], "species F": [1.96]}, "height_over_the_clean_face's_outermost_heavy_atom_ang": -0.5, "binding_energy_eV": {"r²SCAN": 105.31, "HSE06": 105.43, "PBEsol": 105.3}, "shifts": [{"from": "the substrate's own line", "eV": {"r²SCAN": 1.06, "HSE06": 1.13, "PBEsol": 0.96}, "initial-state_part_in_r²SCAN_eV": 1.01, "final-state_part_in_r²SCAN_eV": 0.05}], "in_r²SCAN": {"bader_charge_without_and_with_the_hole_e": [-0.04, -0.67], "correction_for_the_hole's_images_already_included_eV": 2.36}}], "agreement_of_the_functionals": {"shifts_whose_sign_they_agree_on": 5, "shifts_whose_sign_they_disagree_on": 0, "their_mean_span": "0.16 eV, or 15% of the shifts' mean size"}, "clean_face's_top_atoms'_binding_energies_in_r²SCAN_eV": ["Si bonded to 3 Si, 0.0 Å deep: 103.74", "Si bonded to 4 Si, 1.5 Å deep: 104.27", "Si bonded to 3 Si, 0.7 Å deep: 104.46"], "structure": {"about": "In Å, with z along the outward normal. The atoms with lines are numbered, and the rest of the species and the slab's nearest atoms follow.", "cell_ang": [[10.872, 0.0, 0.0], [0.0, 10.872, 0.0], [0.0, 0.0, 24.0]], "atoms": ["Si1 0.00 0.00 0.00", "F2 0.68 0.20 -1.55", "C3 0.58 -1.66 0.56", "Si4 1.29 -0.52 -3.27", "C 0.73 1.43 0.91", "H 1.82 1.39 0.90", "H 0.39 1.44 1.95", "H 0.42 2.37 0.45", "C -1.82 0.12 -0.27", "H -2.09 1.08 -0.73", "H -2.17 -0.69 -0.92", "H -2.35 0.04 0.68", "H 0.19 -2.44 -0.09", "H 0.22 -1.85 1.58", "H 1.67 -1.72 0.56", "Si 2.17 1.43 -4.22", "Si -0.67 -1.40 -4.21", "Si 2.94 -2.15 -2.68", "Si -2.50 3.29 -2.75", "Si -1.60 -3.07 -2.77", "Si 0.66 -2.61 -5.72", "Si 3.38 0.11 -5.73", "Si 2.04 -3.79 -4.17", "Si 4.57 -1.25 -4.18"]}, "run_times": ["the ground state of a slab in VASP, in PBEsol and then r²SCAN, with its answer to a field (86 atoms): 463 s on 16 vCPUs (AMD EPYC).", "the ground state of a slab in VASP, in PBEsol and then r²SCAN and then HSE06 (86 atoms): 556 s on 16 vCPUs (Intel Xeon).", "a core hole of a slab in VASP, in PBEsol and then r²SCAN, 4 runs (86 atoms): 198 to 262 s each on 16 vCPUs (AMD EPYC, Intel Xeon).", "a core hole of a slab in VASP, in PBEsol and then r²SCAN and then HSE06, 4 runs (86 atoms): 301 to 426 s each on 16 vCPUs (AMD EPYC, Intel Xeon)."]}